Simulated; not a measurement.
{"formula": "MnCu12Zn3", "space_group": "P4/mmm", "property": "magnetic ground state among collinear orders", "method": {"name": "r²SCAN", "program": "dft", "known_error": "On metals of V to Ni other than oxides and halides in our tests, it told rightly whether a magnet has a net moment or is an antiferromagnet in 82 of 96, made strong magnets' net moments 14% too large on average, and gave moments to 13 of 22 that have no magnetic order. Its competing phases and elements may have used any of our builds. Put on one zero, their energies agreed within 0.13 meV per atom in nine of ten, but about one magnetic run in fifty ended in another state."}, "notes": ["The moments are spins alone, and a site's is that within a sphere whose radius is about 0.4 of its atom's shortest bond.", "A label such as Cu1 counts that element's sites, in the structure's order.", "Plain r²SCAN's moments in the antiferromagnetic metals that we tested were about right where the measured ones are large, but 1 to 2 μB too high where those are about 2 μB or less. Plain r²SCAN also gives moments, small or large, to many metals that have no magnetic order."], "caution": "Some of these results are doubtful; see the notes after them.", "values": {"magnetic_order": "antiferromagnetic", "kind_of_order_is_decided_in_this_method": true, "net_moment_μB_per_formula_unit": 0.0, "site_moments_μB": {"Mn": [3.93, -3.93], "Cu1": [0.11, -0.11, 0.0], "Cu4": [0.06, -0.06, 0.0]}, "list_of_orders": [{"order": "the ground state's order (spins opposed in 1/4 of the Mn–Mn pairs at 3.63 Å and none at 14.57 Å)", "energy_meV_per_magnetic_atom": -4.3}, {"order": "parallel spins", "energy_meV_per_magnetic_atom": 0}, {"order": "spins opposed in none of the Mn–Mn pairs at 3.63 Å and all at 14.57 Å", "energy_meV_per_magnetic_atom": 11.4}, {"order": "spins opposed in half of the Mn–Mn pairs at 3.63 Å and none at 14.57 Å", "energy_meV_per_magnetic_atom": 15.3}, {"order": "spins opposed in all of the Mn–Mn pairs at 3.63 Å and none at 14.57 Å", "energy_meV_per_magnetic_atom": 38}]}, "structure": {"cell": {"a": 3.644, "c": 14.483}, "sites": [["Mn", "1a", 0, 0, 0], ["Cu", "1c", 0.5, 0.5, 0], ["Cu", "1d", 0.5, 0.5, 0.5], ["Cu", "2h", 0.5, 0.5, 0.2519], ["Cu", "4i", 0, 0.5, 0.1273], ["Cu", "4i", 0, 0.5, 0.3758], ["Zn", "1b", 0, 0, 0.5], ["Zn", "2g", 0, 0, 0.2517]], "relaxed_in": "r²SCAN", "starting_structure": "a calculated one from the Alexandria database"}, "ground_state": {"method": "r²SCAN", "program": "dft", "energy_above_hull_meV_per_atom": 12}, "notes_on_the_results": {"notes": ["By their coarse meshes of k-points, the list's energies can be several meV off.", "Spins are opposed in 1/4 of the Mn–Mn pairs at 3.64 Å and in half at 5.15 Å. The spins form (100) layers 3.6 Å apart, two up and two down.", "This is the lowest state found from seven collinear starts. The list's distances and energies, per Mn, are from rougher runs with fewer k-points, on the structure relaxed from parallel spins. With the two compared states relaxed and with the full k-points, this state lies 12.8 meV per Mn below parallel spins. The list leaves out further states, from +18.7 up.", "By our own fit to the orders' energies, the couplings compete. So a non-collinear order, which this search leaves out, is likely to be lower."]}}